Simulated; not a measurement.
{"material": "amorphous Ti₃₀Sc₂₅Ta₂₃Al₂₂ oxide", "family": "amorphous high-κ oxides", "design": {"base": "Ti", "second": "Sc", "second_percent": 25, "third": "Ta", "third_percent": 23, "fourth": "Al", "fourth_percent": 22, "nitrogen": 0}, "nominal_atomic_percent": {"Al": 7.64, "O": 65.28, "Sc": 8.68, "Ta": 7.99, "Ti": 10.42}, "method": "The learned potential PET-MAD-S 1.6 cooled 6 melts of about 99 atoms (starting temperature 3000 to 4300 K) at 66 to 94 K/ps, with its pressure corrected to DFT's, to 45% of their starting temperature, and then to 300 K in a few ps. r²SCAN+rVV10 then relaxed each glass's atoms and volume at 0 K. Springs kept the hot anions from pairing. So fast a quench leaves more disorder than a real glass has, and the composition may really crystallise or unmix. VASP then calculated the cells in r²SCAN+rVV10 at one k-point, without spin. A cell counts as relaxed if no force is over 0.15 eV/Å. A learned potential proposes how the ions follow a strain or a field, and directions in which it slides are pinned. That can leave one cell's modulus a fifth too high. The moduli are Voigt's averages, an upper bound. Neighbours are counted within 1.32 times the cation's usual distance to its three nearest anions, and their means are over the cations. The mean bond length averages each kind of bond's median. The formation energy is from the elements' crystals and molecules, whose runs had their own cutoff and k-meshes, with no correction. The electrons' responses are plain r²SCAN's. The spectrum is of independent electrons on a finer mesh, with the empty bands raised by HSE06's shift. Tauc's line is fitted where α is 30,000 to 200,000 per cm, and no gap is given where it ends well below the cells' lowest transitions. The index is at 633 nm, from ε∞ in a finite field, with that spectrum's dispersion.", "check_against_measurements": {"summary": "Against measurements on dense films and bulk glasses of oxides and oxynitrides, this method's mean error, and its root-mean-square error in a change, were: density 1% low and 5% (45 cases); Young's modulus 18% low and 21% (29 cases); index 1% high and 3% (34 cases); dielectric constant κ 3% low and 37% (76 cases); Tauc gap 13% low and 23% (31 cases, and 1 with no value). Over amorphous materials of all sorts, they were 1% high and 2% for 50 bond lengths, and 1% high and 13% for 53 coordination numbers. No formation energy or thermal conductivity was compared.", "properties": {"density": {"bar": "met", "least_change_taken_as_resolved": "12%"}, "Young's modulus": {"bar": "missed, with an error in a change of 21% (23% among films), against a bar of 11% and 64% for predicting no change", "least_change_taken_as_resolved": "26%"}, "refractive index": {"bar": "missed, with an error in a change of 4.1% among films, against a bar of 3.5% and 19% for predicting no change", "least_change_taken_as_resolved": "7%"}, "dielectric constant κ": {"bar": "missed, with an error in a change of 37% (45% among films), against a bar of 15% and 90% for predicting no change", "least_change_taken_as_resolved": "57%"}, "Tauc gap": {"bar": "missed, with an error in a change of 23%, against a bar of 9% and 39% for predicting no change", "least_change_taken_as_resolved": "26%"}, "mean bond length": {"bar": "missed, with an error in a change of 2.7% among films, against a bar of 2% and 22% for predicting no change", "least_change_taken_as_resolved": "4%"}, "mean coordination number": {"bar": "missed, with an error in a change of 13% (15% among films), against a bar of 10% and 69% for predicting no change", "least_change_taken_as_resolved": "17%"}}}, "density_g_per_cm3": {"mean": 4.992, "standard_error": 0.081, "cells": 6}, "youngs_modulus_gpa": {"mean": 114.039, "standard_error": 5.597, "cells": 6}, "refractive_index": {"mean": 2.114, "standard_error": 0.02, "cells": 4}, "static_dielectric_constant": {"mean": 19.611, "standard_error": 1.256, "cells": 4}, "tauc_gap_ev": {"mean": 4.337, "standard_error": 0.057, "cells": 4}, "mean_coordination": {"mean": 5.529, "standard_error": 0.069, "cells": 6}, "mean_bond_length_angstrom": {"mean": 1.973, "standard_error": 0.006, "cells": 6}, "formation_energy_ev_per_atom": {"mean": -3.322, "standard_error": 0.005, "cells": 6}, "reuss_lower_bound_on_youngs_modulus_gpa": 97.252, "neighbours": {"Al": {"O": {"number": 4.689, "median_distance_angstrom": 1.814}}, "O": {"Al": {"number": 0.545, "median_distance_angstrom": 1.814}, "Sc": {"number": 0.819, "median_distance_angstrom": 2.123}, "Ta": {"number": 0.731, "median_distance_angstrom": 1.994}, "Ti": {"number": 0.848, "median_distance_angstrom": 1.913}}, "Sc": {"O": {"number": 6.096, "median_distance_angstrom": 2.123}}, "Ta": {"O": {"number": 6.021, "median_distance_angstrom": 1.994}}, "Ti": {"O": {"number": 5.29, "median_distance_angstrom": 1.913}}}, "spectrum": {"note": "Near and below the gap it includes the defect states that so fast a quench leaves.", "photon_energy_ev": [3.3, 3.8, 4.3, 4.8, 5.3, 5.8, 6.3, 6.8, 7.3], "epsilon_2": [0.0, 0.0, 0.028, 0.426, 1.691, 2.932, 3.925, 4.686, 5.087]}, "notes_on_the_results": {"remarks": ["HSE06's highest filled and lowest empty levels at Γ, which may be a defect's, lie 4.03, 4.23, 3.94, 4.55 eV apart in the cells. It puts the six levels on each side of the gap 1.21 eV further apart, on average, than r²SCAN does.", "Tauc's line is fitted to the cells' mean r²SCAN spectrum of independent electrons, raised by that much, where α is 30,000 to 200,000 cm⁻¹. α first reaches 10,000 cm⁻¹ at 4.55 eV and 100,000 cm⁻¹ at 5.05 eV.", "The cells' own indices are 2.075, 2.105, 2.169, 2.104, and those cells' mean density is 5.038 g/cm³."]}, "run_times": ["melt and quench on the learned potential PET-MAD-S 1.6 (with VASP's single points, to correct its pressure), 6 runs (98 to 101 atoms): 4,582 to 9,138 s each on 4 vCPUs (AMD EPYC).", "r²SCAN+rVV10 relaxation in VASP, 6 runs (98 to 101 atoms): 620 to 3,118 s each on 16 vCPUs (AMD EPYC, Intel Xeon).", "r²SCAN response to a field in VASP, 4 runs (98 to 101 atoms): 882 to 2,465 s each on 16 vCPUs (AMD EPYC, Intel Xeon).", "r²SCAN+rVV10 force constants in VASP, 4 runs (98 to 101 atoms): 663 to 1,419 s each on 16 vCPUs (AMD EPYC, Intel Xeon).", "r²SCAN+rVV10 elastic constants in VASP, 6 runs (98 to 101 atoms): 934 to 3,015 s each on 16 vCPUs (AMD EPYC).", "HSE06 levels in VASP, 4 runs (98 to 101 atoms): 224 to 317 s each on 16 vCPUs (AMD EPYC).", "r²SCAN optical spectrum in VASP, 4 runs (98 to 101 atoms): 511 to 964 s each on 16 vCPUs (AMD EPYC, Intel Xeon)."]}